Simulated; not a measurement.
{"formula": "ScZr2Ag", "space_group": "P4mm", "property": "electric field gradients and quadrupole couplings", "method": {"name": "r²SCAN", "program": "dft", "known_error": "In our tests on 74 crystals, none a known magnet or with a U, 83 quadrupole couplings lay typically 10% from the measured ones, but small ones can be far off, and in four salts with nearly degenerate d orbitals Fe's Mössbauer splittings were mostly 1.6 to 3 times too large."}, "notes": ["The gradients are for atoms at rest. Vzz is the tensor's principal value of largest size. A coupling is the size of eQVzz/h, for the isotope's tabulated quadrupole moment Q (Stone, IAEA, INDC(NDS)-0833, 2021). A site's number counts its element's sites in the structure's order.", "The gradients are those of the magnetic state, whose order, uneven filling of the orbitals or slight distortion can give a site a gradient or an asymmetry that the structure's symmetry forbids. Where it makes a site's atoms differ, the largest is given. An NQR line leaves out the hyperfine field of that order, which would split it."], "caution": "Some of these results are doubtful; see the notes after them.", "structure": {"cell": {"a": 3.234, "c": 8.353}, "sites": [["Sc", "1a", 0, 0, 0], ["Zr", "1a", 0, 0, 0.4641], ["Zr", "1b", 0.5, 0.5, 0.7231], ["Ag", "1b", 0.5, 0.5, 0.2238]], "relaxed_in": "r²SCAN", "starting_structure": "a calculated one from the Alexandria database"}, "values": {"sites": {"Sc": {"Vzz_1e21_V_per_m2": 0.1, "asymmetry": 0.0, "Vzz_axis": "along c", "isotope": "45Sc", "quadrupole_coupling_size_MHz": 0.547, "highest_NQR_line_MHz": 0.117}, "Zr1": {"Vzz_1e21_V_per_m2": -0.11, "asymmetry": 0.0, "isotope": "91Zr", "quadrupole_coupling_size_MHz": 0.46, "highest_NQR_line_MHz": 0.138}, "Zr2": {"Vzz_1e21_V_per_m2": -0.79, "asymmetry": 0.0, "isotope": "91Zr", "quadrupole_coupling_size_MHz": 3.38, "highest_NQR_line_MHz": 1.01}, "Ag": {"Vzz_1e21_V_per_m2": -4.05, "asymmetry": 0.0}}}, "ground_state": {"method": "r²SCAN", "program": "dft", "energy_above_hull_meV_per_atom": 50, "magnetic_order": "antiferromagnetic", "kind_of_order_is_decided_in_this_method": false}, "notes_on_the_results": {"notes": ["At Zr1, Zr2 and Ag, a coarser mesh of k-points may change the gradient by up to a quarter, or by 0.04 × 10²¹ V/m² where it is small.", "The remaining notes are on the crystal's structure and ground state.", "The magnetic order is undecided, since the lowest states are too close to rank with confidence. DFT often gives a metal weak moments that the real one lacks, so this one's may not be real."]}, "run_times": {"this_property": ["r²SCAN single point with electric field gradients, 2 runs (8 atoms, spin-polarised): 73 s (1,176 k-points) and 1.7 min (2,352 k-points) on 16 vCPUs (AMD EPYC)."]}}